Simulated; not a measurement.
{"series": "A free film of a compound in the phase tetragonal (P4₂/nmc) with (110) faces, 6 layers of cations thick, at +1.5% biaxial strain, bare", "what_changes": "the compound", "about": "These values are gathered from the members' own records, and the series may have further members that aren't given here. A pair of members is compared in the methods that have both. The methods disagree on it if two put it in opposite orders, each by more than any stated margin, and it's otherwise too close to tell if one is within that margin. Signs are counted likewise. A percentage is null where the mean size is within the margin. Agreement between methods doesn't show that they're right.", "quantities": [{"quantity": "the mean surface energy of its two faces, in J/m²", "methods_and_checks": ["Single points, in VASP unless another code is named, on r²SCAN+rVV10 structures that the learned potential PET-MAD searched, at 0 K with static nuclei. One-shot HSE06 is HSE06's energy and levels on r²SCAN+rVV10's orbitals, without self-consistency. r²SCAN+rVV10's bare surface energies, as means over Wulff shapes, against 17 measured on oxides, nearly all by calorimetry on powders: 28% off on average (our mark is 25%), and 7 are too large in size; the changes between them are 79% off (mark 50%), and 37 of 49 go the right way. This missed our marks. The measurements disagree too: monoclinic ZrO2 has 3.45 J/m² by its heat of solution (Radha et al., 2009), and 1.93 by that of adsorbing water (Drazin and Castro, 2015). r²SCAN+rVV10's shifts of the outer atoms, against 18 from diffraction on TiO2, Al2O3, MgO and ZnO: 64% off on average (our mark is 40%), and 12 are too large in size; 16 of 18 have the right sign. This missed our marks. A search with twice the effort, from another seed, found a lower form, by over 0.02 J/m², in 0 of 40 bare films that keep their phase. The largest gain was 0.00 J/m², or 0% of their mean surface energy. The records give the forms so found, but a film with no such start may have missed as much."], "members": [{"member": "HfO2", "note": "It keeps its phase only while its symmetry is held.", "r²SCAN+rVV10": 2.379, "r²SCAN": 2.105, "PBEsol": 2.018, "LDA": 2.331, "one-shot HSE06": 1.973, "HSE06": 1.97}, {"member": "ZrO2", "note": "It keeps its phase only while its symmetry is held.", "r²SCAN+rVV10": 2.226, "r²SCAN": 1.974, "PBEsol": 1.912, "LDA": 2.221, "one-shot HSE06": 1.889, "HSE06": 1.888}, {"member": "Hf0.5Zr0.5O2", "note": "It keeps its phase only while its symmetry is held.", "r²SCAN+rVV10": 2.279, "r²SCAN": 2.018, "PBEsol": 1.949, "LDA": 2.259, "one-shot HSE06": 1.914, "HSE06": 1.911}], "agreement": {"margin": 0.02, "all methods": {"on_each_member's_sign": {"agree": 3, "disagree": 0}, "on_each_pair's_order": {"agree": 3, "disagree": 0}}, "r²SCAN against r²SCAN+rVV10": {"on_each_member's_sign": {"agree": 3, "disagree": 0}, "on_each_pair's_order": {"agree": 3, "disagree": 0}, "mean_difference": -0.262, "mean_absolute_difference_as_percent_of_the_mean_size": 11.4, "mean_absolute_difference_in_changes_between_members_as_percent_of_their_mean_size": 14.4}, "PBEsol against r²SCAN+rVV10": {"on_each_member's_sign": {"agree": 3, "disagree": 0}, "on_each_pair's_order": {"agree": 3, "disagree": 0}, "mean_difference": -0.335, "mean_absolute_difference_as_percent_of_the_mean_size": 14.6, "mean_absolute_difference_in_changes_between_members_as_percent_of_their_mean_size": 30.7}, "LDA against r²SCAN+rVV10": {"on_each_member's_sign": {"agree": 3, "disagree": 0}, "on_each_pair's_order": {"agree": 3, "disagree": 0}, "mean_difference": -0.0243, "mean_absolute_difference_as_percent_of_the_mean_size": 1.1, "mean_absolute_difference_in_changes_between_members_as_percent_of_their_mean_size": 28.1}, "one-shot HSE06 against r²SCAN+rVV10": {"on_each_member's_sign": {"agree": 3, "disagree": 0}, "on_each_pair's_order": {"agree": 3, "disagree": 0}, "mean_difference": -0.369, "mean_absolute_difference_as_percent_of_the_mean_size": 16.1, "mean_absolute_difference_in_changes_between_members_as_percent_of_their_mean_size": 45.1}, "HSE06 against r²SCAN+rVV10": {"on_each_member's_sign": {"agree": 3, "disagree": 0}, "on_each_pair's_order": {"agree": 3, "disagree": 0}, "mean_difference": -0.372, "mean_absolute_difference_as_percent_of_the_mean_size": 16.2, "mean_absolute_difference_in_changes_between_members_as_percent_of_their_mean_size": 46.4}}}, {"quantity": "the film's energy over the compound's usual crystal, in meV per cation", "methods_and_checks": ["Single points, in VASP unless another code is named, on r²SCAN+rVV10 structures that the learned potential PET-MAD searched, at 0 K with static nuclei. One-shot HSE06 is HSE06's energy and levels on r²SCAN+rVV10's orbitals, without self-consistency. r²SCAN+rVV10's bare surface energies, as means over Wulff shapes, against 17 measured on oxides, nearly all by calorimetry on powders: 28% off on average (our mark is 25%), and 7 are too large in size; the changes between them are 79% off (mark 50%), and 37 of 49 go the right way. This missed our marks. The measurements disagree too: monoclinic ZrO2 has 3.45 J/m² by its heat of solution (Radha et al., 2009), and 1.93 by that of adsorbing water (Drazin and Castro, 2015). r²SCAN+rVV10's shifts of the outer atoms, against 18 from diffraction on TiO2, Al2O3, MgO and ZnO: 64% off on average (our mark is 40%), and 12 are too large in size; 16 of 18 have the right sign. This missed our marks. A search with twice the effort, from another seed, found a lower form, by over 0.02 J/m², in 0 of 40 bare films that keep their phase. The largest gain was 0.00 J/m², or 0% of their mean surface energy. The records give the forms so found, but a film with no such start may have missed as much."], "members": [{"member": "HfO2", "note": "It keeps its phase only while its symmetry is held.", "r²SCAN+rVV10": 811.2, "r²SCAN": 746.0, "PBEsol": 717.4, "LDA": 809.9, "one-shot HSE06": 722.2, "HSE06": 720.7}, {"member": "ZrO2", "note": "It keeps its phase only while its symmetry is held.", "r²SCAN+rVV10": 710.8, "r²SCAN": 650.6, "PBEsol": 647.3, "LDA": 735.3, "one-shot HSE06": 654.7, "HSE06": 653.5}, {"member": "Hf0.5Zr0.5O2", "note": "It keeps its phase only while its symmetry is held.", "r²SCAN+rVV10": 755.3, "r²SCAN": 692.7, "PBEsol": 677.9, "LDA": 767.9, "one-shot HSE06": 683.6, "HSE06": 682.2}], "agreement": {"margin": 3.0, "all methods": {"on_each_member's_sign": {"agree": 3, "disagree": 0}, "on_each_pair's_order": {"agree": 3, "disagree": 0}}, "r²SCAN against r²SCAN+rVV10": {"on_each_member's_sign": {"agree": 3, "disagree": 0}, "on_each_pair's_order": {"agree": 3, "disagree": 0}, "mean_difference": -62.7, "mean_absolute_difference_as_percent_of_the_mean_size": 8.3, "mean_absolute_difference_in_changes_between_members_as_percent_of_their_mean_size": 5.0}, "PBEsol against r²SCAN+rVV10": {"on_each_member's_sign": {"agree": 3, "disagree": 0}, "on_each_pair's_order": {"agree": 3, "disagree": 0}, "mean_difference": -78.2, "mean_absolute_difference_as_percent_of_the_mean_size": 10.3, "mean_absolute_difference_in_changes_between_members_as_percent_of_their_mean_size": 30.2}, "LDA against r²SCAN+rVV10": {"on_each_member's_sign": {"agree": 3, "disagree": 0}, "on_each_pair's_order": {"agree": 3, "disagree": 0}, "mean_difference": 11.9, "mean_absolute_difference_as_percent_of_the_mean_size": 1.7, "mean_absolute_difference_in_changes_between_members_as_percent_of_their_mean_size": 25.7}, "one-shot HSE06 against r²SCAN+rVV10": {"on_each_member's_sign": {"agree": 3, "disagree": 0}, "on_each_pair's_order": {"agree": 3, "disagree": 0}, "mean_difference": -72.3, "mean_absolute_difference_as_percent_of_the_mean_size": 9.5, "mean_absolute_difference_in_changes_between_members_as_percent_of_their_mean_size": 32.8}, "HSE06 against r²SCAN+rVV10": {"on_each_member's_sign": {"agree": 3, "disagree": 0}, "on_each_pair's_order": {"agree": 3, "disagree": 0}, "mean_difference": -73.6, "mean_absolute_difference_as_percent_of_the_mean_size": 9.7, "mean_absolute_difference_in_changes_between_members_as_percent_of_their_mean_size": 33.1}}}, {"quantity": "the film's gap, in eV", "methods_and_checks": ["Single points, in VASP unless another code is named, on r²SCAN+rVV10 structures that the learned potential PET-MAD searched, at 0 K with static nuclei. One-shot HSE06 is HSE06's energy and levels on r²SCAN+rVV10's orbitals, without self-consistency. The crystals' ionisation energies in HSE06, one-shot or self-consistent, against 9 from photoemission on oxides and GaN: 7% off on average (our mark is 10%), and 3 are too large in size; the changes between them are 71% off (mark 50%), and 24 of 27 go the right way. This missed our marks. A search with twice the effort, from another seed, found a lower form, by over 0.02 J/m², in 0 of 40 bare films that keep their phase. The largest gain was 0.00 J/m², or 0% of their mean surface energy. The records give the forms so found, but a film with no such start may have missed as much. One-shot gaps are wider than self-consistent ones by 10% in TiO2, 32% in CeO2, and within 5% of them in our other compounds that had both."], "members": [{"member": "HfO2", "note": "It keeps its phase only while its symmetry is held.", "r²SCAN+rVV10": 3.76, "one-shot HSE06": 5.03, "HSE06": 4.9}, {"member": "ZrO2", "note": "It keeps its phase only while its symmetry is held.", "r²SCAN+rVV10": 3.43, "one-shot HSE06": 4.65, "HSE06": 4.52}, {"member": "Hf0.5Zr0.5O2", "note": "It keeps its phase only while its symmetry is held.", "r²SCAN+rVV10": 3.63, "one-shot HSE06": 4.87, "HSE06": 4.74}], "agreement": {"margin": 0.05, "all methods": {"on_each_member's_sign": {"agree": 3, "disagree": 0}, "on_each_pair's_order": {"agree": 3, "disagree": 0}}, "one-shot HSE06 against r²SCAN+rVV10": {"on_each_member's_sign": {"agree": 3, "disagree": 0}, "on_each_pair's_order": {"agree": 3, "disagree": 0}, "mean_difference": 1.24, "mean_absolute_difference_as_percent_of_the_mean_size": 34.5, "mean_absolute_difference_in_changes_between_members_as_percent_of_their_mean_size": 15.2}, "HSE06 against r²SCAN+rVV10": {"on_each_member's_sign": {"agree": 3, "disagree": 0}, "on_each_pair's_order": {"agree": 3, "disagree": 0}, "mean_difference": 1.11, "mean_absolute_difference_as_percent_of_the_mean_size": 30.9, "mean_absolute_difference_in_changes_between_members_as_percent_of_their_mean_size": 15.2}}}, {"quantity": "the crystal's ionisation energy through the film's faces, as their mean, in eV", "methods_and_checks": ["Single points, in VASP unless another code is named, on r²SCAN+rVV10 structures that the learned potential PET-MAD searched, at 0 K with static nuclei. One-shot HSE06 is HSE06's energy and levels on r²SCAN+rVV10's orbitals, without self-consistency. The crystals' ionisation energies in HSE06, one-shot or self-consistent, against 9 from photoemission on oxides and GaN: 7% off on average (our mark is 10%), and 3 are too large in size; the changes between them are 71% off (mark 50%), and 24 of 27 go the right way. This missed our marks. A search with twice the effort, from another seed, found a lower form, by over 0.02 J/m², in 0 of 40 bare films that keep their phase. The largest gain was 0.00 J/m², or 0% of their mean surface energy. The records give the forms so found, but a film with no such start may have missed as much. One-shot gaps are wider than self-consistent ones by 10% in TiO2, 32% in CeO2, and within 5% of them in our other compounds that had both."], "members": [{"member": "HfO2", "note": "It keeps its phase only while its symmetry is held.", "r²SCAN+rVV10": 8.15, "one-shot HSE06": 8.85, "HSE06": 8.85}, {"member": "ZrO2", "note": "It keeps its phase only while its symmetry is held.", "r²SCAN+rVV10": 7.97, "one-shot HSE06": 8.68, "HSE06": 8.69}, {"member": "Hf0.5Zr0.5O2", "note": "It keeps its phase only while its symmetry is held.", "r²SCAN+rVV10": 8.02, "one-shot HSE06": 8.72, "HSE06": 8.72}], "agreement": {"margin": 0.05, "all methods": {"on_each_member's_sign": {"agree": 3, "disagree": 0}, "on_each_pair's_order": {"agree": 2, "disagree": 0, "too_close_to_tell": 1}}, "one-shot HSE06 against r²SCAN+rVV10": {"on_each_member's_sign": {"agree": 3, "disagree": 0}, "on_each_pair's_order": {"agree": 2, "disagree": 0, "too_close_to_tell": 1}, "mean_difference": 0.703, "mean_absolute_difference_as_percent_of_the_mean_size": 8.7, "mean_absolute_difference_in_changes_between_members_as_percent_of_their_mean_size": 5.6}, "HSE06 against r²SCAN+rVV10": {"on_each_member's_sign": {"agree": 3, "disagree": 0}, "on_each_pair's_order": {"agree": 2, "disagree": 0, "too_close_to_tell": 1}, "mean_difference": 0.707, "mean_absolute_difference_as_percent_of_the_mean_size": 8.8, "mean_absolute_difference_in_changes_between_members_as_percent_of_their_mean_size": 11.1}}}, {"quantity": "the mean surface stress, in N/m", "methods_and_checks": ["Single points, in VASP unless another code is named, on r²SCAN+rVV10 structures that the learned potential PET-MAD searched, at 0 K with static nuclei. One-shot HSE06 is HSE06's energy and levels on r²SCAN+rVV10's orbitals, without self-consistency. It hasn't been checked against measurements. A search with twice the effort, from another seed, found a lower form, by over 0.02 J/m², in 0 of 40 bare films that keep their phase. The largest gain was 0.00 J/m², or 0% of their mean surface energy. The records give the forms so found, but a film with no such start may have missed as much."], "members": [{"member": "HfO2", "note": "It keeps its phase only while its symmetry is held.", "r²SCAN+rVV10": 5.32}, {"member": "ZrO2", "note": "It keeps its phase only while its symmetry is held.", "r²SCAN+rVV10": 5.1}, {"member": "Hf0.5Zr0.5O2", "note": "It keeps its phase only while its symmetry is held.", "r²SCAN+rVV10": 5.05}]}]}